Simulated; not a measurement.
{"formula": "Nd2RhSi3", "space_group": "P6/mmm", "property": "electron–phonon coupling and superconductivity", "method": {"name": "Harmonic phonons and their coupling to the electrons by linear response in r²SCAN, without spin–orbit coupling, and then the isotropic Eliashberg equations, with an assumed μ* of 0.13, the conventional value (arXiv:cond-mat/9604124), which we take at the phonons' root mean square energy", "program": "our DFT code", "known_error": "In our tests on 39 superconductors it gave 0.3 to 5.5 times the measured transition temperature, and typically 1.3 times, on 20 its λ was typically 1.5 times the value inferred from experiment, and a few metals that hardly superconduct, or don't, got transitions of up to 12 K, but no crystal in those tests has 4f moments."}, "notes": ["The mesh of phonons stands for a supercell 13 Å wide. The electrons' smearing of 0.4 eV, with which the phonons were calculated, can hide a weak charge-density wave. For the sums over the Fermi surface, the phonons and their coupling were interpolated onto a much denser mesh.", "Our own script gets the gap at 0 K, which is Δ and not 2Δ, from the isotropic transition by Mitrović's fit, the coherence length from that gap, and the penetration depth from λ and the plasma energy, as means over directions for a crystal without defects.", "The remaining notes are on the crystal's structure and ground state.", "Nd is calculated as trivalent, with its 4f electrons held in the core, so their moment and levels are left out. Its PAW file is pslibrary's, regenerated with an added f projector that was set by agreement with VASP."], "caution": "Some of these results are doubtful; see the notes after them.", "structure": {"cell": {"a": 8.221, "c": 4.237}, "sites": [["Nd", "1a", 0, 0, 0], ["Nd", "3f", 0.5, 0, 0], ["Rh", "2d", "1/3", "2/3", 0.5], ["Si", "6m", 0.1673, 0.3346, 0.5]], "relaxed_in": "r²SCAN", "starting_structure": "a calculated one from the Materials Project"}, "values": {"electron_phonon_coupling_lambda": 0.47, "lambda_by_the_element_that_moves": {"Nd": 0.16, "Rh": 0.09, "Si": 0.22}, "three_lowest_branches_share_of_lambda_percent": 15, "most_strongly_coupled_share_of_the_zone_that_gives_half_of_lambda_percent": 42, "superconducting_temperature_without_4f_moments_K": 0.98, "superconducting_temperature_at_other_mu_star_without_4f_moments_K": {"0.10": 1.8, "0.16": 0.46}, "superconducting_temperature_anisotropic_without_4f_moments_K": 1.4, "superconducting_temperature_by_mcmillans_formula_without_4f_moments_K": 1.1, "superconducting_temperature_by_allen_and_dynes_formula_without_4f_moments_K": 1.2, "superconducting_gap_without_4f_moments_meV": 0.15, "gap_spread_without_4f_moments_percent": 70, "london_penetration_depth_without_4f_moments_nm": 80, "coherence_length_without_4f_moments_nm": 360, "sommerfeld_coefficient_with_phonon_enhancement_mJ_per_K2_per_mol_of_formula_units": 11, "states_of_both_spins_at_fermi_level_per_eV_per_atom": 0.51, "plasma_energy_eV": 3.0, "root_mean_square_fermi_speed_1e6_m_per_s": 0.38, "coupling_weighted_logarithmic_mean_phonon_energy_meV": 18, "coupling_weighted_root_mean_square_phonon_energy_meV": 24, "lambda_times_mean_square_phonon_energy_meV2": 260, "phonon_energy_below_which_half_of_lambda_lies_meV": 17, "highest_phonon_energy_meV": 54}, "ground_state": {"method": "r²SCAN", "program": "our DFT code", "energy_above_hull_meV_per_atom": 0, "magnetic_order_without_4f_moments": "none"}, "notes_on_the_results": {"notes": ["The density of states is averaged over much less than 0.1 eV, and a mean over that range differs from it.", "The anisotropic transition temperature is from equations that let the gap vary over the Fermi surface, and follow the density of states away from the Fermi level. At a quarter of that temperature, the middle 90% of the states at the Fermi level have gaps of 0.14 to 0.27 meV, a spread of 70% of their mean.", "With an eighth of the points on the mesh for the Fermi surface, λ comes out within 1%, and the transition within 0.1 K. The full mesh's density of states is within 3% of the converged one. The phonons' own mesh wasn't refined. At q = (0, 0, 0.5) and q = (0.5, 0, 0.5) in the reciprocal axes of the cell that is given, where a distortion would double the primitive cell, the phonons are merely interpolated, so an instability there could be missed.", "The Fermi level lies on a narrow peak, where the density of states is 28% above its mean over about 0.2 eV either way. The smeared phonons don't feel that peak, and scattering would wash it out, so λ may be too high. The 4f moments of Nd, which would break the pairs and could remove any transition, are left out.", "The remaining notes are on the crystal's structure and ground state.", "The crystal's relaxation began in space group P6_3/mmc with 24 atoms in the primitive cell, and ended within 0.03 Å of the higher symmetry of space group P6/mmm."]}, "run_times": {"this_property": ["Our DFT code, r²SCAN single point, 2 runs (12 atoms): 10 s (54 k-points) and 18 s (432 k-points) on 4 vCPUs (AMD EPYC).", "Our DFT code, r²SCAN relaxation (12 atoms, 225 k-points, 3 steps): 9 s on 16 vCPUs (AMD EPYC).", "Our DFT code, r²SCAN DFPT electron–phonon coupling with its ground state, Boltzmann resistivity and Eliashberg equations (12 atoms, 324 k-points, 12-point q-mesh, 6,144-point fine k- and q-mesh): 15 min on 60 vCPUs (Intel Xeon).", "Together these used 15 vCPU-hours."]}}